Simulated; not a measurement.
{"formula": "NiPtBi4", "space_group": "P2/m", "property": "one free layer's structure and bands, and the energy to peel it off the crystal", "method": {"name": "r²SCAN+rVV10", "program": "dft", "known_error": "In our tests its exfoliation energies lay within the wide scatter of measurements for three crystals and 35% under the one measurement for a fourth, and of gapless layers only graphene has been compared, whose work function it put 0.3 eV too low."}, "notes": ["Energies are for each Å² that the layer has in the crystal.", "The layer's values leave out spin–orbit coupling.", "The layer was relaxed with about 14 Å of vacuum between its images, keeping its symmetry, and wasn't tested for distortions or unstable vibrations. Its cell is converged to about 0.3% by its stress, with any steps made between relaxations in fixed cells.", "The space group and the ground state are the bulk crystal's, as are the sizes of the errors in the later notes, though their warnings about the method hold for the layer too."], "caution": "Some of these results are doubtful; see the notes after them.", "structure": {"free_layer": {"layer_group_in_its_standard_setting": "p2/m11", "cell": {"a": 4.026, "b": 7.246, "gamma": 90.0}, "columns": ["element", "x", "y", "height_Å"], "atoms": [["Ni", 0.0, 0.0, 0.0], ["Pt", 0.5, 0.5, 0.0], ["Bi", 0.0, 0.3089, -1.302], ["Bi", 0.5, 0.8438, -1.212], ["Bi", 0.5, 0.1562, 1.212], ["Bi", 0.0, 0.6911, 1.302]], "relaxed_in": "r²SCAN+rVV10"}, "bulk_crystal": {"cell": {"a": 5.448, "b": 4.026, "c": 7.009, "beta": 90.28}, "sites": [["Ni", "1a", 0, 0, 0], ["Pt", "1f", 0, 0.5, 0.5], ["Bi", "2m", 0.2556, 0, 0.3183], ["Bi", "2n", 0.24, 0.5, 0.849]], "relaxed_in": "r²SCAN+rVV10", "starting_structure": "a calculated one from the Alexandria database"}}, "values": {"exfoliation_energy_meV_per_Å2": 47.4, "exfoliation_energy_meV_per_atom": 223, "layer_band_gap_eV": 0.0, "layer_states_at_fermi_level_per_eV_per_atom": 0.56, "layer_work_function_eV": 4.02, "layer_magnetic_order": "none", "layer_thickness_between_outermost_nuclei_Å": 2.6, "layer_strain_when_freed_percent": {"least": 0.0, "greatest": 3.4}, "layer_spacing_in_the_crystal_Å": 5.45, "shortest_contact_between_layers_Å": 3.53}, "ground_state": {"method": "r²SCAN+rVV10", "program": "dft", "energy_above_hull_meV_per_atom": 47, "magnetic_order": "none"}, "notes_on_the_results": {"notes": ["The shortest contact between the crystal's layers is Bi–Bi, which may be partly a chemical bond, unlike those in the van der Waals crystals of our tests."]}, "run_times": {"this_property": ["r²SCAN+rVV10 single point, 11 runs (6 atoms): from 12 s to 33 s (both of those: 1,344 k-points) on 16 vCPUs, summing to 3.6 min.", "r²SCAN+rVV10 single point, 2 runs (6 atoms, 112 k-points, cell with vacuum): 18 to 19 s each on 4 vCPUs (AMD EPYC).", "r²SCAN+rVV10 relaxation in a fixed cell, 6 runs (6 atoms, 112 k-points, cell with vacuum): from 9 s to 15 s (both of those: 4 steps) on 16 vCPUs (AMD EPYC), summing to 68 s.", "r²SCAN+rVV10 single point with band energies (6 atoms, 112 k-points, bands at 157 k-points, cell with vacuum): 17 s on 16 vCPUs (AMD EPYC).", "Together these used 83 vCPU-minutes."]}}